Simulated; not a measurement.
{"formula": "Cs2KNbBr6", "space_group": "C2/m", "property": "refractive index and optical absorption", "method": {"name": "r²SCAN+rVV10 by independent particles, moved to HSE06's gap, without excitons, local fields, phonons or spin–orbit coupling", "program": "dft", "known_error": "We have no test on magnets, and in our tests on 54 other crystals with direct gaps over 1.2 eV, it missed the refractive index measured below the gap by 3% on average."}, "notes": ["The onsets share the error of HSE06's gap. In our one test on a magnet of a 4d or 5d metal HSE06's gap was about 2 eV wider than the measured one, and in 44 magnetic insulators of 3d metals it missed by 0.7 eV on average.", "Coordinates of k are in the reciprocal axes of the conventional cell.", "The remaining notes are on the crystal's structure and ground state.", "Without a U, the gap in r²SCAN+rVV10 of a compound with moments on an open d shell can be several times too narrow.", "r²SCAN+rVV10 can choose the wrong magnetic order, or give one to a crystal that really has none."], "caution": "Some of these results are doubtful; see the notes after them.", "structure": {"cell": {"a": 13.817, "b": 7.853, "c": 8.242, "beta": 125.31}, "sites": [["Cs", "4i", 0.2474, 0, 0.7487], ["K", "2a", 0, 0, 0], ["Nb", "2d", 0, 0.5, 0.5], ["Br", "4i", 0.2707, 0, 0.2142], ["Br", "8j", 0.0317, 0.2639, 0.3067]], "relaxed_in": "r²SCAN+rVV10", "starting_structure": "a calculated one from the Open Quantum Materials Database"}, "values": {"refractive_index_at_long_wavelengths": 1.79, "electronic_permittivity": 3.22, "refractive_index_at_589_nm": 1.72, "refractive_index_at_589_nm_by_polarisation": {"at 6° from a": 1.69, "along b": 1.72, "nearly perpendicular to the ab plane": 1.76}, "birefringence_at_long_wavelengths": 0.005, "birefringence_at_589_nm": 0.072, "abbe_number": null, "onset_of_direct_absorption_at_1_per_μm_eV": 1.75, "onset_above_band_gap_eV": 0.19, "onset_of_direct_absorption_at_10_per_μm_eV": 4.42, "direct_absorption_at_589_nm_per_μm": 0, "efficiency_of_an_ideal_solar_cell_0.5_μm_thick_by_direct_absorption_percent": 7.3}, "ground_state": {"method": "r²SCAN+rVV10", "program": "dft", "energy_above_hull_meV_per_atom": 46, "magnetic_order": "ferromagnetic", "kind_of_order_is_decided_in_this_method": false}, "notes_on_the_results": {"notes": ["Every transition is moved up by 1.14 eV, which makes the least direct gap 1.75 eV, as in HSE06. The band gap in HSE06 is 1.56 eV, and without phonons nothing is absorbed between the two.", "The transition across r²SCAN+rVV10's least direct gap, at the zone-boundary point k = (0, 0, 0.5), is forbidden or nearly so: its Kane energy 2|p|²/m is under 0.01 eV. No transition at that point up to 3.0 eV higher has a mean Kane energy of 1 eV.", "The polarisations' onsets lie close together: their spread, from where one reaches 1 per μm to where all do, is 0.03 eV.", "Up to 9 eV, the mean ε₂, smoothed by 0.1 eV, has peaks of 0.75 at 1.9 eV, 0.91 at 4.7 eV, 2.8 at 6.6 eV and 5.3 at 8.5 eV.", "The mean index doesn't rise from 656 nm to 486, where it is 1.85 and 1.81, so it has no Abbe number.", "Sunlight (AM1.5G) offers 27.1 mA/cm² above the band gap of 1.56 eV, of which a film 500 nm thick on a mirror, with no reflection at its front, absorbs 6.5 by direct transitions. With only the radiative loss of a perfect absorber with that gap, a film's efficiency would be 7.3%. That is as uncertain as the absorption near the edge.", "The shift exceeds the gap that it corrects, so the strength of the absorption near the edge is uncertain. Where that absorption is strong, the index is uncertain too, even at long wavelengths. In a magnet one shift for all transitions is crude, and those within an ion's own shell, which colour many such crystals, are missing.", "The remaining notes are on the crystal's structure and ground state.", "The crystal's relaxation began in space group Fm-3m with 10 atoms in the primitive cell, and didn't keep that symmetry."]}, "run_times": {"this_property": ["HSE06 single point with band energies (10 atoms, 3×3×3 k-mesh, bands at 5 k-points, spin-polarised): 62 s on 16 vCPUs (Intel Xeon).", "r²SCAN+rVV10 single point with independent-particle optics (10 atoms, 120 k-points, 60-point k-mesh for the optics, 109 bands, k·p interpolation between the k-points, spin-polarised): 44 s on 16 vCPUs (Intel Xeon).", "r²SCAN+rVV10 single point with independent-particle optics (10 atoms, 120 k-points, 1 k-point for the optics, 23 empty bands, spin-polarised): 99 s on 16 vCPUs (Intel Xeon).", "Together these used 55 vCPU-minutes."]}}